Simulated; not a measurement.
{"formula": "ZnSnF6", "space_group": "Fm-3m", "property": "Mössbauer parameters", "of": {"nucleus": "119Sn"}, "method": {"name": "r²SCAN", "program": "dft", "known_error": "In our tests its isomer shifts missed 27 measured ones by 0.12 mm/s on average, and its splittings were typically a quarter off, and too large for tin(II)."}, "notes": ["The parameters are for atoms at rest. Velocities are for the γ ray of 23.87 keV.", "The isomer shift is against CaSnO₃ or SnO₂, from the density at the nucleus by a straight line that is fitted to the measured shifts of 27 sites. How well it ranks similar crystals hasn't been tested.", "The values leave out spin–orbit coupling.", "The remaining notes are on the crystal's structure and ground state.", "The gap of a halide in r²SCAN is typically 25 to 35% too narrow, by our tests."], "caution": "The crystal's structure or ground state is in some doubt; see the notes after the results.", "values": {"sites": {"Sn": {"isomer_shift_mm_per_s": -0.39, "quadrupole_splitting_mm_per_s": 0}}}, "structure": {"cell": {"a": 7.951}, "sites": [["Zn", "4a", 0, 0, 0], ["Sn", "4b", 0.5, 0.5, 0.5], ["F", "24e", 0.2526, 0, 0]], "relaxed_in": "r²SCAN", "starting_structure": "a calculated one from the Open Quantum Materials Database"}, "ground_state": {"method": "r²SCAN", "program": "dft", "energy_above_hull_meV_per_atom": 22, "magnetic_order": "none"}, "notes_on_the_results": {"notes": ["By Löwdin's projections, Sn's valence shell holds 0.68 s and 1.16 p electrons. These counts move charge from anions to cations, so they compare only between sites with like neighbours, and to about 0.03 electron. In a few test crystals an s electron was worth about +3.6 mm/s of shift, and a p electron −0.4.", "The remaining notes are on the crystal's structure and ground state.", "The crystal lies 22 meV per atom above another structure of this formula, one from the Materials Project in space group R-3."]}, "run_times": {"this_property": ["r²SCAN single point with electric field gradients (8 atoms, 7×7×7 k-mesh): 5 s on 4 vCPUs (AMD EPYC).", "r²SCAN single point (8 atoms, 7×7×7 k-mesh): 5 s on 4 vCPUs (AMD EPYC).", "Together these used 40 vCPU-seconds."]}}